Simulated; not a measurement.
{"formula": "Ti3IrS6", "space_group": "R-3", "property": "relaxed structure and formation energy", "method": {"name": "r²SCAN", "program": "dft", "known_error": "On compounds other than oxides and halides in our tests, it missed measured formation enthalpies by 0.06 eV per atom and volumes by 1.6% on average. Its competing phases and elements may have used any of our builds. Put on one zero, their energies agreed within 0.13 meV per atom in nine of ten, but about one magnetic run in fifty ended in another state."}, "notes": ["A learned potential took the relaxation's first steps, and DFT finished it. No distortion of lower symmetry was looked for, except any that an order of spins or orbitals brings, so the crystal may be unstable against one.", "The values with spin–orbit coupling rest on a further run, with no atom moved. All the others leave it out.", "The hull is built from a list of measured and predicted phases of these elements, in the same method. Most of those were relaxed by a learned potential and then loosely by DFT, which in a few left the potential's cell as it was.", "In our tests the cohesive energies of 22 transition metals missed by 0.4 eV per atom on average, and a compound carries its elements' errors in proportion.", "The states at the Fermi level are averaged over about 0.1 eV.", "A label such as Ti1 counts that element's sites, in the structure's order.", "Our list of phases has no other structure of this formula, so none was compared."], "values": {"formation_energy_eV_per_atom": -1.337, "energy_above_hull_meV_per_atom": 20, "cohesive_energy_eV_per_atom": 5.23, "band_gap_eV": 0.0, "states_at_fermi_level_per_eV_per_atom": 0.48, "unenhanced_sommerfeld_coefficient_mJ_per_K2_per_mol_of_atoms": 1.12, "density_g_per_cm3": 5.12, "volume_Å3_per_atom": 17.13, "magnetic_order": "none", "formation_energy_with_spin_orbit_eV_per_atom": -1.336, "band_gap_with_spin_orbit_eV": 0.0, "states_at_fermi_level_with_spin_orbit_per_eV_per_atom": 0.47, "dimensions_of_bonding": 3, "is_polar": false, "nearest_neighbours_Å": {"Ir–S": 2.4, "Ti–S": 2.41}, "neighbours": {"Ti1": "6 S at 2.44 Å [TiS₆ octahedron]", "Ti2": "6 S (3 at 2.41 and 3 at 2.47 Å) and 1 Ir at 2.94 Å [TiS₆ octahedron, angles 86 to 92°]", "Ir": "6 S at 2.40 Å and 2 Ti at 2.94 Å [IrS₆ octahedron]", "S": "1 Ir at 2.40 Å and 3 Ti (1 at 2.41, 1 at 2.44 and 1 at 2.47 Å)"}, "shortest_distances_of_other_pairs_Å": {"Ti–Ti": 3.4}, "lowest_mixture_of_other_formulas": [{"formula": "Ti7S12", "space_group": "P-1", "share_of_atoms": 0.786, "formation_energy_eV_per_atom": -1.574, "structure_is_from": "the Materials Project"}, {"formula": "Ir2S3", "space_group": "Pbcn", "share_of_atoms": 0.172, "formation_energy_eV_per_atom": -0.505, "structure_is_from": "the Materials Project"}, {"formula": "TiIr3", "space_group": "Pm-3m", "share_of_atoms": 0.041, "formation_energy_eV_per_atom": -0.782, "structure_is_from": "the Materials Project"}], "energy_above_that_mixture_meV_per_atom": 20}, "structure": {"cell": {"a": 5.885, "c": 17.139}, "sites": [["Ti", "3a", 0, 0, 0], ["Ti", "6c", 0, 0, 0.3286], ["Ir", "3b", 0, 0, 0.5], ["S", "18f", 0.0016, 0.3386, 0.2487]], "relaxed_in": "r²SCAN", "before_relaxation": {"source": "a calculated one from the Alexandria database", "space_group": "R-3", "cell": {"a": 5.871, "c": 17.307}, "sites": [["Ti", "3a", 0, 0, 0], ["Ti", "6c", 0, 0, 0.3296], ["Ir", "3b", 0, 0, 0.5], ["S", "18f", 0.0002, 0.3365, 0.2484]]}}, "notes_on_the_results": {"notes": ["Through its 6 S, Ti1 shares edges with 6 Ti, and corners with 6 Ir. Through its 6 S, Ti2 shares a face with 1 Ir, edges with 6 Ti, and corners with 3 Ir. Through its 6 S, Ir shares faces with 2 Ti, and corners with 12 Ti.", "The formation energy is relative to ω-Ti (lower in r²SCAN than its usual form), fcc Ir and orthorhombic S₈.", "The relaxed crystal is itself among the listed phases, one from Alexandria.", "No lower state came from starting with parallel or opposed spins."]}, "run_times": {"relaxation_and_ground_state": ["The learned potential PET-MAD, first guess at the structure, which DFT may not use (10 atoms): 11 s on 4 vCPUs (AMD EPYC).", "r²SCAN single point (10 atoms, 4×4×4 k-mesh, spin-polarised): 11 s on 4 vCPUs (AMD EPYC).", "r²SCAN relaxation (10 atoms, 245 k-points, 6 steps): 10 s on 16 vCPUs (AMD EPYC).", "r²SCAN single point, 6 runs (10 atoms, 200 k-points, light settings): from 8 s to 18 s (spin-polarised) on 4 vCPUs (AMD EPYC), summing to 77 s.", "r²SCAN single point, 4 runs: from 7 s (10 atoms, 648 k-points) to 13 s (20 atoms, 100 k-points, spin-polarised, light settings) on 16 vCPUs (AMD EPYC), summing to 40 s.", "r²SCAN single point with band energies (10 atoms, 320 k-points, bands at 246 k-points): 11 s on 16 vCPUs (AMD EPYC).", "r²SCAN single point with density of states (10 atoms, 100 k-points, 800-point k-mesh for the density of states): 9 s on 16 vCPUs (AMD EPYC).", "r²SCAN+SOC single point with density of states (10 atoms, 100 k-points, 800-point k-mesh for the density of states): 18 s on 16 vCPUs (AMD EPYC).", "Together these used 30 vCPU-minutes."]}}